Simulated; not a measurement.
{"formula": "BaTiO3", "space_group": "P4mm", "property": "point defect", "of": {"defect": "Ta on Ti's site"}, "method": {"name": "r²SCAN supercell at one k-point, searched from several starting structures in PBEsol, corrected for its size, and set against HSE06's band edges, with the energies of the states that are stable or nearly so from a larger supercell of 130 atoms", "program": "VASP 6.6.1, with our DFT code for the band edges and the permittivity, and pydefect 0.10.1 for the correction", "known_error": "Twenty donors' levels were 0.15 eV from measured ones on average, but the seven deeper than 0.1 eV were 0.4 off and the worst 1.4; formation energies were 0.5 eV off for Schottky and Frenkel pairs, nearly all in halides, and a like calculation of neutral oxygen vacancies was 0.8 eV off; those tests had no larger supercell."}, "notes": ["Only the nearest neighbours are listed, so longer bonds may be left out. In such a compound of Ti, HSE06's gap may be too wide as well as too narrow, and the levels' depths err with it. The edges' error also passes into the formation energies of charged states, and of those with a shallow or localised carrier.", "The remaining notes are on the crystal's structure and ground state.", "The gap in r²SCAN is typically 20 to 30% too narrow, by our tests."], "caution": "Some of these results are doubtful; see the notes after them.", "values": {"host_band_gap_eV": 3.31, "stable_charges": [1, 0], "further_charges_may_be_stable": true, "transition_levels": [{"charges": "+1/0", "above_valence_band_eV": 3.31, "below_conduction_band_eV": 0.0, "kind": "shallow donor"}], "formation_energy_with_fermi_level_at_valence_band_top_eV": {"+1": -3.09, "0": 0.22}, "formation_energy_with_fermi_level_in_mid_gap_eV": -1.44, "growth_for_these_energies": {"favours_the_defect": "most", "chemical_potentials_from_elements_at_0_K_eV": {"Ta": 0.0, "Ti": -0.61}, "in_equilibrium_with": ["solid Ba₃Ti₂TaO₉ (structure by analogy)"]}}, "structure": {"cell": {"a": 3.972, "c": 4.113}, "sites": [["Ba", "1a", 0, 0, 0], ["Ti", "1b", 0.5, 0.5, 0.4819], ["O", "1b", 0.5, 0.5, 0.0391], ["O", "2c", 0.5, 0, 0.5222]], "relaxed_in": "r²SCAN", "starting_structure": "a measured one from the Crystallography Open Database"}, "ground_state": {"method": "r²SCAN", "program": "our DFT code", "energy_above_hull_meV_per_atom": 0, "magnetic_order": "none"}, "notes_on_the_results": {"notes": ["By its imaginary polar vibration the perfect crystal would distort at 0 K, and these numbers are for the undistorted form.", "Charges from +1 to −1 were calculated, in a supercell of 60 atoms whose images lie 9.8 Å apart. There, at one mean-value k-point, away from Γ, VASP relaxed nine defect structures with PBEsol, and then, with r²SCAN, the best at each charge that the defect held. A relaxation stops, often at its first step in the second functional, once it is predicted to gain under 4 meV more in the first or 8 meV in the second, and that gain is counted. One that runs out of steps may have up to 50 meV left. The size correction (after Kumagai and Oba) uses a static permittivity taken as 21 to over 200 by axis. In our DFT code's perturbation theory with r²SCAN a polar vibration is imaginary, at 129i cm⁻¹, so the crystal has no static permittivity of its own, and that vibration is taken as real and very soft.", "Aligned by the mean electrostatic potential, HSE06's valence-band top lies 0.71 eV below r²SCAN's, and its conduction-band bottom 0.42 eV above r²SCAN's, whose gap is 2.18 eV with the supercell's settings. Unless it is said below, a deep level stays put while those edges move, so its depth changes by that edge's shift.", "With r²SCAN, VASP also relaxed the states that are stable or nearly so in a larger supercell, of 130 atoms whose images lie 12.6 Å apart, and corrected them likewise. That changed their energies by +0.01 eV at +1. The results include those changes, while the structures and any other state's energy are the first cell's. Counting from the valence-band top, the first cell alone gave (+1/0) shallow, under 0.01 eV from the conduction-band bottom by a hydrogen-like model.", "The level (+1/0) is shallow: no deeper state of its electron was found by a search that began in PBEsol, and a hydrogen-like model with a calculated band mass of 0.67 free-electron masses binds it by under 0.01 eV.", "At a charge of +1, it has 6 O at 1.93 to 2.14 Å, where Ti had 6 O at 1.82 to 2.29 Å.", "Where Ta has a partly filled d or f shell, its levels are less sure, since r²SCAN misplaces such a shell. At a charge of −1 the extra electrons spread widely from each of the search's usual starting structures that settled in PBEsol, whose conduction band lies too low. So four distorted starting structures were relaxed again at a k-point where that band lies 0.15 eV higher. None gave a settled structure with those electrons localised in the gap. A DX centre isn't ruled out.", "O₂ is taken as no richer than at 1000 K and 1 bar, and all else is at 0 K. With the Fermi level less than 3.09 eV above the valence-band top its energy is below zero, so it would form until it had pushed the Fermi level back.", "Another form of this crystal is 2 meV per atom lower, so this one may be unstable to a distortion that this supercell can't hold."]}, "run_times": {"this_property": ["Our DFT code, r²SCAN single point (5 atoms, 128 k-points): 5 s on 4 vCPUs (AMD EPYC).", "Our DFT code, HSE06 single point (5 atoms, 128 k-points): 11 s on 16 vCPUs (AMD EPYC).", "Our DFT code, r²SCAN single point with band energies (5 atoms, 250 k-points, bands at 4 k-points): 5 s on 4 vCPUs (AMD EPYC).", "Our DFT code, r²SCAN DFPT Γ-point phonons, permittivity and Born charges with their ground state (5 atoms, 250 k-points, further k-points of its own for the field's response): 31 s on 4 vCPUs (Intel Xeon).", "pydefect, finite-size charge corrections, 11 runs: 2 to 4 s each on 4 vCPUs (AMD EPYC), summing to 31 s.", "Its runs, timed or not, include those on the perfect crystal, and any on an element, but not those behind its hull of competing phases."]}}